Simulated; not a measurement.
{"formula": "GeAsSe", "space_group": "Pnna", "property": "point defect", "of": {"defect": "O on Se's site"}, "method": {"name": "r²SCAN+rVV10 supercell at one k-point, searched from several starting structures in PBEsol, corrected for its size, and set against HSE06's band edges, with the energies of the states that are stable or nearly so from a larger supercell of 96 atoms", "program": "VASP 6.6.1, with our DFT code for the band edges and the permittivity, and pydefect 0.10.1 for the correction", "known_error": "This sort of defect wasn't checked systematically, but donors' levels deeper than 0.1 eV were 0.4 eV from measured ones on average, and anion vacancies' 0.6 eV; formation energies were 0.5 eV off for Schottky and Frenkel pairs, nearly all in halides, and a like calculation of neutral oxygen vacancies was 0.8 eV off; those tests had no larger supercell."}, "notes": ["Charges from +2 to −2 were calculated, in a supercell of 48 atoms whose images lie 10.2 Å apart. There, at one mean-value k-point, away from Γ, VASP relaxed 20 defect structures with PBEsol, and then, with r²SCAN+rVV10, the best at each charge that the defect held. A relaxation stops, often at its first step in the second functional, once it is predicted to gain under 4 meV more in the first or 8 meV in the second, and that gain is counted. One that runs out of steps may have up to 50 meV left. The size correction (after Kumagai and Oba) uses a static permittivity of 7.4 to 12.9 by axis.", "O₂ is taken as no richer than at 1000 K and 1 bar, and all else is at 0 K.", "The remaining notes are on the crystal's structure and ground state.", "The gap in r²SCAN+rVV10 is typically 20 to 30% too narrow, by our tests."], "caution": "Some of these results are doubtful; see the notes after them.", "values": {"host_band_gap_eV": 2.27, "stable_charges": [0, -2], "further_charges_may_be_stable": true, "transition_levels": [{"charges": "0/-2", "above_valence_band_eV": 2.16, "below_conduction_band_eV": 0.11}], "formation_energy_with_fermi_level_at_valence_band_top_eV": {"0": 0.71, "-2": 5.03}, "formation_energy_with_fermi_level_in_mid_gap_eV": 0.71, "growth_for_these_energies": {"favours_the_defect": "most", "chemical_potentials_from_elements_at_0_K_eV": {"O": -2.77, "Se": -0.43}, "in_equilibrium_with": ["solid GeAs₂ from the Materials Project", "solid GeO₂ from the Materials Project"]}}, "structure": {"cell": {"a": 5.085, "b": 10.188, "c": 11.907}, "sites": [["Ge", "4c", 0.25, 0, 0.2343], ["Ge", "4d", 0.7052, 0.25, 0.25], ["As", "8e", 0.0785, 0.5855, 0.8688], ["Se", "8e", 0.0716, 0.6566, 0.39]], "relaxed_in": "r²SCAN+rVV10", "starting_structure": "a measured one from the Crystallography Open Database"}, "ground_state": {"method": "r²SCAN+rVV10", "program": "our DFT code", "energy_above_hull_meV_per_atom": 0, "magnetic_order": "none"}, "notes_on_the_results": {"notes": ["Aligned by the mean electrostatic potential, HSE06's valence-band top lies 0.21 eV below r²SCAN+rVV10's, and its conduction-band bottom 0.25 eV above r²SCAN+rVV10's, whose gap is 1.81 eV with the supercell's settings. Unless it is said below, a deep level stays put while those edges move, so its depth changes by that edge's shift.", "With r²SCAN+rVV10, VASP also relaxed the states that are stable or nearly so in a larger supercell, of 96 atoms whose images lie 14.4 Å apart, and corrected them likewise. That changed their energies by −0.10 eV at 0 and +0.19 eV at −2. The results include those changes, while the structures and any other state's energy are the first cell's. Counting from the valence-band top, the first cell alone gave (0/−2) unsettled at 2.01 eV.", "The level (0/−2) is where those two charges cross, but the charge −1 may be stable between them, since no state was found that holds its hole, but with a calculated band mass of 0.92 free-electron masses that would be bound too tightly for a hydrogen-like model. The charge of 0 may not be stable at all, since the state at a charge of −1 may lie lower.", "At a charge of 0, it has 2 Ge at 1.82 to 1.84 Å, where Se had 2 Ge at 2.37 Å, and lies 0.7 Å off the site. At a charge of −2, it has 2 Ge at 1.83 Å, where Se had 2 Ge at 2.37 Å, and lies 0.8 Å off the site.", "At a charge of +2 at least one starting structure didn't settle, or rearranged the whole cell, and is left out.", "These further numbers aren't settled. With a calculated band mass of 0.92 free-electron masses, a hydrogen-like model would bind the hole at a charge of −1 by roughly 0.46 eV, though it doesn't hold for so tight an orbit.", "With the Fermi level at the valence-band top, the formation energy is 2.52 eV at a charge of +2. By these runs that charge is never stable, and in a larger cell the defect may not keep it.", "The level (0/−2) lies inside r²SCAN's own conduction band, and would leave the gap if it moved with that edge to HSE06's. The level (0/−2) lies so near the conduction-band bottom that the charge −2 may not be stable. An electron that might trap itself beside it wasn't sought. Only the nearest neighbours are listed, so longer bonds may be left out."]}, "run_times": {"this_property": ["Our DFT code, r²SCAN single point (24 atoms, 16 k-points): 13 s on 4 vCPUs (AMD EPYC).", "Our DFT code, r²SCAN single point (24 atoms, 72 k-points): 9 s on 16 vCPUs (AMD EPYC).", "Our DFT code, r²SCAN single point with band energies, 3 runs (24 atoms, 16 k-points): from 11 s (bands at 36 k-points) to 13 s (bands at 52 k-points) on 16 vCPUs (AMD EPYC), summing to 36 s.", "Our DFT code, r²SCAN single point with band energies (24 atoms, 32 k-points, bands at 4 k-points): 28 s on 4 vCPUs (AMD EPYC).", "Our DFT code, HSE06 single point with band energies (24 atoms, 20 k-points, bands at 10 k-points): 6.6 min on 32 vCPUs (AMD EPYC).", "Our DFT code, r²SCAN DFPT Γ-point phonons, permittivity and Born charges with their ground state (24 atoms, 36 k-points, further k-points of its own for the field's response): 2.3 min on 16 vCPUs (AMD EPYC).", "pydefect, finite-size charge corrections, 21 runs: 2 to 4 s each on 4 vCPUs, summing to 53 s.", "Its runs, timed or not, include those on the perfect crystal, and any on an element, but not those behind its hull of competing phases."]}}